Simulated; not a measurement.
{"formula": "Hf6TiIn", "space_group": "P4/mmm", "property": "Bader charges", "method": {"name": "r²SCAN, with Bader's analysis of the density", "program": "our DFT code", "known_error": "In our tests on over 100 crystals, our DFT code's and VASP's mean charges of an element differed by 0.01 e in the median, and by about 0.3 e at most, in perchlorates, where our DFT code's match a calculation with all the electrons."}, "notes": ["Sites are numbered by element in the order of the structure's list, and are given only where an element's atoms differ by 0.05 e or more.", "A Bader charge is not an oxidation state: in a salt it's usually smaller, and in an alloy it also counts how the atoms share the space.", "Our own script averages the atoms' charges, and gives any maximum of the density on a bond between two like atoms of a non-metal or metalloid to those atoms.", "Electrons between the atoms, as in an electride, count as an atom's unless the density has a maximum there.", "The values leave out spin–orbit coupling."], "structure": {"cell": {"a": 4.384, "c": 8.912}, "sites": [["Hf", "1a", 0, 0, 0], ["Hf", "1b", 0, 0, 0.5], ["Hf", "4i", 0, 0.5, 0.2434], ["Ti", "1c", 0.5, 0.5, 0], ["In", "1d", 0.5, 0.5, 0.5]], "relaxed_in": "r²SCAN", "starting_structure": "a calculated one from the Alexandria database"}, "values": {"mean_charges_e": {"Hf": 0.11, "Ti": 0.64, "In": -1.33}, "charges_of_unlike_sites_e": {"Hf1": 0.14, "Hf2": 0.36, "Hf3": 0.05}, "mean_basin_volumes_Å3": {"Hf": 21.6, "Ti": 14.8, "In": 26.9}}, "ground_state": {"method": "r²SCAN", "program": "our DFT code", "energy_above_hull_meV_per_atom": 46, "magnetic_order": "none"}, "run_times": {"this_property": ["Our DFT code, r²SCAN single point with Bader charges (8 atoms, 512 k-points): 51 s on 4 vCPUs (Intel Xeon)."]}}